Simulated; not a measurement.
{"series": "Guests making the same hops into vacancies of amorphous Ni₅₅W₄₅, in which only the guest changes", "guest": "V", "host": "amorphous Ni₅₅W₄₅", "what": "One V atom on a site of Ni or W, hopping into a vacancy of that site's element beside it. A real glass needn't diffuse by vacancies, which can close up, above all when it's warm.", "method": "Plane-wave PAW DFT in our DFT code, in neutral cells at the host's own lattice, with a Gaussian smearing of 0.1 eV and no vibrational terms. r²SCAN relaxed the atoms to about 0.025 eV/Å, and ran climbing-image elastic bands to 0.06, at the one k-point (¼, ¼, ¼) and without the program's default test that a top has only one unstable direction. Its energies are single points with a search for lower electronic states, on a shifted 2×2×2 mesh, with a smooth cutoff centred on 510 eV, and are extrapolated to no smearing. PBEsol and RPBE have the same structures, scaled to the host's volume in that functional, with no relaxation or search of their own, so a very low barrier can come out negative. They start from r²SCAN's state, or for a foreign guest from V to Ni afresh, with a moment on it.", "search": "The learned potential PET-MAD-S 1.6 tried 24 random vacancies, each with up to three of its nearest like atoms. 18 stayed open at both ends of a hop with a barrier, and each took its easiest such hop. r²SCAN ran 12 of them for the host's own atom, and these are among those that it confirmed. So they aren't a fair sample of all its sites, and probably favour that atom over a guest. A guest starts from that atom's band. The potential also relaxed three bowed paths for it, and r²SCAN ran the lowest that went another way, if that was about as low. Other neighbours' hops, and the vacancy's way back round the guest, weren't tried.", "definitions": "The substitution energy is that of exchanging a host atom for the guest, with both elements as reservoirs. It and the binding count from any lower state to which the host relaxed once its atom was put back (host_settled_by_eV). A vacancy's formation energy is against its own element too. The binding is positive where the guest makes the vacancy cheaper to form. The barrier is the path's top over its start. The activation over the host's own atom is the guest's barrier, less that atom's on the same hop and less the binding. An element's reference is its crystal, relaxed in each functional: body-centred cubic V; face-centred cubic Ni (μB an atom: 0.7 in r²SCAN, 0.6 in PBEsol, 0.7 in RPBE); body-centred cubic W. A rate is (kT/h) exp(−barrier/kT), with that prefactor assumed, for a guest that is already at the start. It ignores the hop back, and so is no rate of diffusion. Neighbours lie within 0.45 Å of the sum of the two covalent radii. Charges and volumes are Bader's, and are null where the program warned of unstable basins at or beside the guest, and for Be, whose charges proved erratic. Moments are Hirshfeld's, and in a host that is otherwise no magnet a small one on the cell alone may be an artefact. atoms_near lists those within 3.6 Å of the guest, by their x, y and z from it in Å. band is at the one k-point, and gives each image's distance of the guest from its start in Å, and its energy in eV. Of the other bands, an unfinished one was usually stopped as too high, so its top is no saddle, and one to no well ends under 0.05 eV below its top. band's_warnings are the program's own codes. estimated_change_at_a_relaxed_volume_eV comes from the pressures and the bulk modulus, and isn't included in any value.", "lab_check": "This missed its check. In 14 cases in glasses of metals alone, changes between guests in the main method's mean activation over the host's own atom were set against those in measured activation energies of diffusion (Hahn et al., 1987; Dörner and Mehrer, 1991; Sharma et al., 1994; Faupel et al., 2003). They were off by a mean of 0.28 eV, or 99% of their measured size, and 3 of the 6 over 0.3 eV had the right sign. No barrier, binding, substitution energy or vacancy's energy was checked by itself.", "known_errors": "Sites differ, and one guest's barriers in one host scatter by a median 60% of their mean. A missed path leaves a barrier too high. Twice as many bowed paths from another seed moved 48 barriers by a mean of 0.000 eV (0.0% of their mean size). Going from the one k-point to the mesh moved 1309 barriers of voids and vacancies by a mean of 0.05 eV (5% of their mean size), and a 3×3×3 mesh then moved 16 voids' barriers by a mean of 0.02 eV (1% of their mean size). VASP's r²SCAN, on the same structures, differed from 23 barriers by a mean of 0.005 eV (0.5% of their mean size). The test of a top's order left 13 voids' barriers unchanged, 12 of them in metallic glasses. Three more, in trial cells of nitrides, gave no comparison, as the repeat found a lower start. No larger cell was tried.", "the_host": {"cells": "3 periodic cells with no surface, chosen from four or five for a low energy and no strong Bragg peak, though so small a cell can be partly ordered or demixed. Learned potentials quenched them from the melt (NEP89, under 1 GPa, at about 2 and 30 K/ps; PET-MAD-S 1.6 at about 60 K/ps). The learned PET-MAD-S 1.6 annealed each briefly and kept whichever of 520 or more local disturbances, swaps of unlike atoms among them, lowered it, and r²SCAN relaxed it to about zero stress. Such a glass can still settle further, and a deposited film can be more porous, less pure or crystalline.", "atoms_in_a_cell": {"Ni": 55, "W": 45}, "in_r²SCAN_without_spin": {"density_g_cm3": 14.75, "one_cell's_rough_bulk_modulus_GPa": 280, "states_at_the_Fermi_level_per_eV_and_atom": 0.85, "mean_Bader_charges_e": {"Ni": -0.38, "W": 0.46}}}, "over_the_hops": {"on_Ni_sites": {"substitution_energy_eV": {"count": 3, "mean": {"r²SCAN": -0.07, "PBEsol": 0.04, "RPBE": -0.01}, "r²SCAN's_range": [-0.31, 0.09], "r²SCAN's_standard_error": 0.12, "methods'_agreement_beyond_0.05_eV": {"on_each_member's_sign": {"agree": 2, "disagree": 0, "too_close_to_tell": 1}, "on_each_pair's_order": {"agree": 3, "disagree": 0}}}, "binding_to_the_vacancy_eV": {"count": 2, "mean": {"r²SCAN": -0.09, "PBEsol": -0.11, "RPBE": -0.08}, "r²SCAN's_range": [-0.22, 0.03], "r²SCAN's_standard_error": 0.12, "methods'_agreement_beyond_0.05_eV": {"on_each_member's_sign": {"agree": 1, "disagree": 0, "too_close_to_tell": 1}, "on_each_pair's_order": {"agree": 1, "disagree": 0}}}, "barrier_eV": {"count": 1, "mean": {"r²SCAN": 0.17, "PBEsol": 0.16, "RPBE": 0.13}, "methods'_agreement_beyond_0.05_eV": {"on_each_member's_sign": {"agree": 1, "disagree": 0}}}, "activation_over_the_host's_own_atom_eV": {"count": 1, "mean": {"r²SCAN": -0.17, "PBEsol": -0.09, "RPBE": -0.11}, "methods'_agreement_beyond_0.05_eV": {"on_each_member's_sign": {"agree": 1, "disagree": 0}}}}, "on_W_sites": {"substitution_energy_eV": {"count": 1, "mean": {"r²SCAN": -0.34, "PBEsol": -0.26, "RPBE": -0.29}, "methods'_agreement_beyond_0.05_eV": {"on_each_member's_sign": {"agree": 1, "disagree": 0}}}, "binding_to_the_vacancy_eV": null, "barrier_eV": null, "activation_over_the_host's_own_atom_eV": null}}, "hops": [{"hop": 1, "cell": 2, "between_sites_of": "Ni", "barrier_eV": {"r²SCAN": 0.17, "PBEsol": 0.16, "RPBE": 0.13}, "end_over_start_eV": {"r²SCAN": -0.55, "PBEsol": -0.55, "RPBE": -0.54}, "substitution_energy_eV": {"r²SCAN": 0.09, "PBEsol": 0.18, "RPBE": 0.12}, "binding_to_the_vacancy_eV": {"r²SCAN": 0.03, "PBEsol": 0.01, "RPBE": 0.01}, "activation_over_the_host's_own_atom_eV": {"r²SCAN": -0.17, "PBEsol": -0.09, "RPBE": -0.11}, "barrier_of_the_host's_own_atom_eV": {"r²SCAN": 0.3, "PBEsol": 0.24, "RPBE": 0.23}, "vacancy's_formation_energy_with_no_guest_eV": {"r²SCAN": 2.0, "PBEsol": 2.16, "RPBE": 1.98}, "log10_of_the_hop's_rate_per_s": {"100 °C": {"r²SCAN": 10.6, "PBEsol": 10.7, "RPBE": 11.1, "spread": 0.5}, "400 °C": {"r²SCAN": 11.9, "PBEsol": 11.9, "RPBE": 12.2, "spread": 0.3}}, "in_r²SCAN": {"with_no_vacancy": {"distance_from_the_site_Å": 0.2, "neighbours": {"Ni": {"count": 5, "shortest_Å": 2.36, "mean_Å": 2.5}, "W": {"count": 7, "shortest_Å": 2.54, "mean_Å": 2.78}}, "charge_e": 0.82, "volume_Å³": 9.7, "moment_μB": 0.0}, "at_the_start": {"neighbours": {"Ni": {"count": 5, "shortest_Å": 2.39, "mean_Å": 2.65}, "W": {"count": 7, "shortest_Å": 2.51, "mean_Å": 2.78}}, "charge_e": 0.84, "volume_Å³": 10.3, "moment_μB": 0.0, "atoms_near": "Ni -2.30 -0.68 0.01; Ni 0.95 -2.18 0.46; Ni 1.47 -1.21 -1.62; W 0.59 2.42 0.35; W 2.09 0.23 1.43; W -1.64 1.45 -1.42; W -0.98 -1.64 -2.03; W -1.90 1.46 1.57; Ni 2.54 1.00 -0.89; W 0.64 1.06 -2.63; Ni 0.31 1.17 2.79; W -1.30 -2.92 0.39"}, "at_the_top": {"neighbours": {"Ni": {"count": 4, "shortest_Å": 2.28, "mean_Å": 2.54}, "W": {"count": 8, "shortest_Å": 2.52, "mean_Å": 2.95}}, "charge_e": 0.9, "volume_Å³": 10.7, "moment_μB": 0.5, "cell's_moment_μB": 1.2, "moment's_size_in_each_method_μB": {"r²SCAN": 0.5, "PBEsol": 0.0, "RPBE": 0.0}, "atoms_near": "Ni -2.17 -0.49 -0.52; Ni 1.22 -2.12 -0.21; W 2.36 0.42 0.79; W -1.70 1.68 1.13; W 0.86 2.51 -0.08; Ni 1.66 -0.73 -1.98; Ni 0.59 1.27 2.33; W -1.31 1.59 -1.89; W -0.76 -1.37 -2.51; W -1.08 -2.77 -0.16; W -2.99 -0.54 1.73; Ni 2.92 1.33 -1.45; W 0.98 1.36 -3.16"}, "moving_most_across_the_top": "the guest", "at_the_end": {"neighbours": {"Ni": {"count": 5, "shortest_Å": 2.48, "mean_Å": 2.62}, "W": {"count": 8, "shortest_Å": 2.64, "mean_Å": 2.94}}, "charge_e": 0.98, "volume_Å³": 10.5, "moment_μB": 1.2, "cell's_moment_μB": 1.2, "moment's_size_in_each_method_μB": {"r²SCAN": 1.2, "PBEsol": 0.0, "RPBE": 0.0}}, "jump_Å": 2.02, "neighbours_left_behind": 5, "other_atoms_that_moved_over_1_Å": [], "band": [[0.0, 0.0], [0.0, -0.02], [0.2, 0.03], [0.6, 0.11], [0.9, 0.04], [1.4, -0.21], [1.8, -0.47], [2.0, -0.53]], "band's_warnings": ["neb_electronic_states", "neb_end_point"], "moved_with_spin": true, "rise_in_the_cell's_pressure_from_start_to_top_GPa": 0.07, "estimated_change_at_a_relaxed_volume_eV": {"barrier": 0.0}}}, {"hop": 2, "cell": 2, "between_sites_of": "W", "no_barrier": "Beside this guest, a host atom (Ni) moved into the vacancy, so the guest doesn't make this hop.", "no_binding": "The vacancy didn't stay open beside this guest.", "substitution_energy_eV": {"r²SCAN": -0.34, "PBEsol": -0.26, "RPBE": -0.29}, "barrier_of_the_host's_own_atom_eV": {"r²SCAN": 0.96, "PBEsol": 0.93, "RPBE": 0.91}, "vacancy's_formation_energy_with_no_guest_eV": {"r²SCAN": 1.84, "PBEsol": 1.93, "RPBE": 1.64}, "in_r²SCAN": {"with_no_vacancy": {"distance_from_the_site_Å": 0.0, "neighbours": {"Ni": {"count": 5, "shortest_Å": 2.46, "mean_Å": 2.76}, "W": {"count": 9, "shortest_Å": 2.62, "mean_Å": 2.9}}, "charge_e": 0.94, "volume_Å³": 10.3, "moment_μB": 0.0}, "at_the_start": {"neighbours": {"Ni": {"count": 6, "shortest_Å": 2.47, "mean_Å": 2.72}, "W": {"count": 8, "shortest_Å": 2.59, "mean_Å": 2.91}}, "charge_e": 0.96, "volume_Å³": 10.4, "moment_μB": 0.0, "atoms_near": "Ni -1.74 -1.73 -0.25; Ni -1.36 2.09 0.09; Ni 0.59 1.75 -1.75; W 2.30 1.17 0.23; W 0.04 1.34 2.25; Ni 1.54 -1.00 1.94; W 0.12 -1.63 -2.13; W -2.35 0.20 1.75; W 0.44 -2.96 0.26; Ni 2.22 -0.07 -2.03; W -0.74 -1.73 2.38; W 2.59 -1.72 -0.29; Ni -1.59 1.12 -2.45; W -3.18 0.30 -0.69"}}}, {"hop": 3, "cell": 3, "between_sites_of": "Ni", "no_barrier": "From both sites the guest relaxed to within 1 Å of one place, so it makes no hop between them.", "substitution_energy_eV": {"r²SCAN": -0.31, "PBEsol": -0.19, "RPBE": -0.21}, "binding_to_the_vacancy_eV": {"r²SCAN": -0.22, "PBEsol": -0.23, "RPBE": -0.16}, "barrier_of_the_host's_own_atom_eV": {"r²SCAN": 1.86, "PBEsol": 1.93, "RPBE": 1.76}, "vacancy's_formation_energy_with_no_guest_eV": {"r²SCAN": 0.44, "PBEsol": 0.55, "RPBE": 0.38}, "in_r²SCAN": {"with_no_vacancy": {"distance_from_the_site_Å": 0.0, "neighbours": {"Ni": {"count": 7, "shortest_Å": 2.42, "mean_Å": 2.62}, "W": {"count": 7, "shortest_Å": 2.65, "mean_Å": 2.86}}, "charge_e": 0.99, "volume_Å³": 9.9, "moment_μB": 0.8, "cell's_moment_μB": 1.4, "moment's_size_in_each_method_μB": {"r²SCAN": 0.8, "PBEsol": 0.0, "RPBE": 0.0}}, "at_the_start": {"neighbours": {"Ni": {"count": 6, "shortest_Å": 2.46, "mean_Å": 2.69}, "W": {"count": 7, "shortest_Å": 2.46, "mean_Å": 2.77}}, "charge_e": 0.9, "volume_Å³": 10.1, "moment_μB": 0.0, "atoms_near": "Ni -1.88 0.83 -1.36; W 1.69 1.03 1.46; Ni 2.30 0.43 -0.97; Ni 1.20 -1.56 -1.60; Ni 0.29 0.56 -2.49; W -2.24 -1.45 0.23; W 0.56 -2.57 0.60; W -2.35 0.84 1.32; W -0.35 -1.15 2.58; W 0.76 2.49 -1.18; Ni -0.53 2.70 0.81; W -1.19 -1.76 -2.15; Ni -0.45 1.37 2.78; Ni 3.08 -1.78 0.51"}}}, {"hop": 4, "cell": 3, "between_sites_of": "Ni", "no_barrier": "From both sites the guest relaxed to within 1 Å of one place, so it makes no hop between them.", "no_binding": "The guest's places with and without the vacancy are 2.3 Å apart, so the difference between two sites would count as binding.", "doubts": ["At the start, the guest lies over 1 Å from its place in the hop of the host's own atom."], "substitution_energy_eV": {"r²SCAN": 0.02, "PBEsol": 0.13, "RPBE": 0.07}, "barrier_of_the_host's_own_atom_eV": {"r²SCAN": 0.22, "PBEsol": 0.19, "RPBE": 0.18}, "vacancy's_formation_energy_with_no_guest_eV": {"r²SCAN": 1.72, "PBEsol": 1.87, "RPBE": 1.65}, "host_settled_by_eV": {"r²SCAN": 0.02}, "in_r²SCAN": {"with_no_vacancy": {"distance_from_the_site_Å": 0.3, "neighbours": {"Ni": {"count": 7, "shortest_Å": 2.32, "mean_Å": 2.58}, "W": {"count": 5, "shortest_Å": 2.43, "mean_Å": 2.65}}, "charge_e": 0.82, "volume_Å³": 9.5, "moment_μB": 0.0}, "at_the_start": {"neighbours": {"Ni": {"count": 5, "shortest_Å": 2.32, "mean_Å": 2.57}, "W": {"count": 7, "shortest_Å": 2.54, "mean_Å": 2.83}}, "charge_e": 0.89, "volume_Å³": 10.1, "moment_μB": 0.0, "atoms_near": "Ni -1.42 1.80 0.36; Ni -0.12 -2.29 0.91; W 1.89 -1.61 -0.52; Ni -0.71 -2.02 -1.40; W 1.12 2.28 -0.68; Ni 1.33 -0.99 2.10; W 0.73 -0.32 -2.60; W 0.63 1.58 2.15; W -1.49 -0.25 2.31; Ni 2.58 0.61 0.94; W -2.04 0.13 -2.04; W -2.41 -2.56 0.59"}}}], "run_times": ["r²SCAN relaxations and elastic bands in our DFT code, for a hop into a vacancy, 4 runs (99 atoms): 25 to 39 s each on one H200.", "searches for lower electronic states, and single points in r²SCAN, PBEsol and RPBE, in our DFT code, 6 runs (99 to 100 atoms): 46 to 142 s each on one H200.", "a search for paths on the learned potential PET-MAD-S 1.6, 4 runs (99 atoms): 55 to 610 s each on 4 vCPUs (AMD EPYC).", "r²SCAN relaxations and elastic bands in our DFT code, for a hop into a vacancy, 4 runs (99 atoms): 26 to 106 s each on one H100.", "searches for lower electronic states, and single points in r²SCAN, PBEsol and RPBE, in our DFT code, 10 runs (99 to 100 atoms): 37 to 134 s each on one H100.", "r²SCAN relaxations in our DFT code, of a guest on the host's site, 4 runs (100 atoms): 415 to 493 s each on 8 vCPUs (AMD EPYC 9755).", "r²SCAN relaxation of an element's crystal in our DFT code, 3 runs (1 atoms): 7 to 10 s each on 8 vCPUs (AMD EPYC).", "PBEsol relaxation of an element's crystal in our DFT code, 3 runs (1 atoms): 7 to 8 s each on 8 vCPUs (AMD EPYC).", "RPBE relaxation of an element's crystal in our DFT code, 3 runs (1 atoms): 8 s each on 8 vCPUs (AMD EPYC)."]}